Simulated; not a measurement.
{"formula": "Rb3Zn2CoF9", "space_group": "P-3m1", "property": "refractive index and optical absorption", "method": {"name": "r²SCAN+U by independent particles, moved to HSE06's gap, without excitons, local fields, phonons or spin–orbit coupling", "program": "dft", "known_error": "We have no test on magnets, and in our tests on 54 other crystals with direct gaps over 1.2 eV, it missed the refractive index measured below the gap by 3% on average."}, "notes": ["In a magnet one shift for all transitions is crude, and those within an ion's own shell, which colour many such crystals, are missing.", "The onsets share the error of HSE06's gap. In our tests on 44 magnetic insulators of 3d metals, HSE06 missed the measured gap, mostly an edge of absorption, by 0.7 eV on average, and was usually too wide.", "The remaining notes are on the crystal's structure and ground state.", "In our tests on five chlorides and bromides, the gap in r²SCAN with a U was up to 1.5 eV too narrow. We have tested no fluoride, whose gap may be several eV too narrow.", "r²SCAN+U can choose the wrong magnetic order, or give one to a crystal that really has none."], "values": {"refractive_index_at_long_wavelengths": 1.53, "electronic_permittivity": 2.34, "refractive_index_at_589_nm": 1.54, "birefringence_at_long_wavelengths": 0.001, "birefringence_at_589_nm": 0.001, "abbe_number": 83, "onset_of_direct_absorption_at_1_per_μm_eV": 6.74, "onset_above_band_gap_eV": 1.58, "onset_of_direct_absorption_at_10_per_μm_eV": 7.65, "direct_absorption_at_589_nm_per_μm": 0, "efficiency_of_an_ideal_solar_cell_0.5_μm_thick_by_direct_absorption_percent": 0.0}, "structure": {"cell": {"a": 5.818, "c": 7.121}, "sites": [["Rb", "1a", 0, 0, 0], ["Rb", "2d", "1/3", "2/3", 0.3335], ["Zn", "2d", "1/3", "2/3", 0.8338], ["Co", "1b", 0, 0, 0.5], ["F", "3e", 0.5, 0, 0], ["F", "6i", 0.1675, 0.8325, 0.6669]], "relaxed_in": "r²SCAN+U (U = 2.3 eV on Co)", "starting_structure": "a calculated one from the Alexandria database"}, "ground_state": {"method": "r²SCAN+U", "program": "dft", "energy_above_hull_meV_per_atom": 1, "magnetic_order": "antiferromagnetic"}, "notes_on_the_results": {"notes": ["Every transition is moved up by 1.15 eV, which makes the least direct gap 5.17 eV, as in HSE06. That is also its band gap, to within 0.02 eV.", "The transition across r²SCAN+U's least direct gap is forbidden or nearly so: its Kane energy 2|p|²/m is under 0.01 eV. No transition at that point up to 3.0 eV higher has a mean Kane energy of 1 eV.", "Direct absorption that is under 1 per μm, but can still matter in a thick piece, begins at the least direct gap of 5.17 eV.", "Some polarisation reaches 1 per μm at 6.72 eV, and at 6.88 eV all of them do, a spread of 0.15 eV. By axis, it is first reached at 6.73 eV across c and 6.87 eV along c.", "Up to 12 eV, the mean ε₂, smoothed by 0.1 eV, has peaks of 1.1 at 8.5 eV, 1.3 at 10.5 eV and 1.2 at 11.8 eV."]}, "run_times": {"this_property": ["HSE06 single point with band energies (30 atoms, 16 k-points, bands at 5 k-points, spin-polarised): 66 s on 16 vCPUs (AMD EPYC).", "r²SCAN+U single point with independent-particle optics (30 atoms, 144 k-points, 231 bands, k·p interpolation between the k-points, spin-polarised): 6.3 min on 16 vCPUs (Intel Xeon).", "r²SCAN+U single point with independent-particle optics (30 atoms, 144 k-points, 1 k-point for the optics, 62 empty bands, spin-polarised): 93 s on 16 vCPUs (Intel Xeon).", "Together these used 2.4 vCPU-hours."]}}